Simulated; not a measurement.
{"material": "amorphous SiO₂/largely crystalline HfO₂ with an oxide layer of 50% Gd and 50% Sm", "family": "dipole layers between amorphous silica and largely crystalline hafnia", "design": {"dopant": "Sm", "codopant": "Gd", "share": 50}, "added_cations_1e14_per_cm2": {"Gd": 3.63, "Sm": 3.63}, "method": "Learned potentials made this structure. NEP89 quenched the two films, and PET-MAD relaxed them, and then, with every mass set to 25 u, melted the middle of the stack at 5000 K, held it at 3200 K for 4.5 ps, cooled it to 1400 K in 9 ps and then to 100 K, and relaxed it. r²SCAN in VASP at 420 eV (PAW, Γ point, dipole correction) then relaxed it for up to 12 steps, towards 0.12 eV/Å. Atoms tagged 0 stayed where the potentials put them, and those tagged 2 moved as one body. A threshold shift is the vacuum step of a blank, which is the same stack with a layer of HfO₂, less this stack's. The learned potential is poor for open 4f shells, so it melted Y in place of Gd, and only the DFT relaxation tells the two apart. There Gd is trivalent, with its 4f electrons held in the core, so their levels are left out of the gap. The learned potential is poor for open 4f shells, so it melted Y in place of Sm, and only the DFT relaxation tells the two apart. There Sm is trivalent, with its 4f electrons held in the core, so their levels are left out of the gap. Our DFT code has no PAW file of Eu, Gd or Yb with 4f in the core, so VASP calculated these cells. The undoped ones are our DFT code's.", "check_against_measurements": "This method missed its check: for six elements, differences between mean shifts were 0.32 V off, where 0.25 was allowed and predicting no change gives 0.44. That supports a large change's direction, and not its size. The other quantities are unchecked. Measured with Gd alone, in other stacks: about −0.35 V from a cap of unknown dose, though +0.11 V without the gate's silicon overlayer (Caraveo-Frescas et al., Applied Physics Letters, 2012). No measured shift was compared for Sm.", "limits": "There is no silicon channel, gate metal or fixed charge, and the layer was put at the interface by hand. The potentials have no explicit long-range electrostatics. PET-MAD's energies favour large dipoles more than r²SCAN's do, so it probably exaggerates differences between layers. The slab's free faces can set its gap. The melt's height is fixed by an assumed volume for each oxide, which the added thickness mostly repeats.", "note": "This is one small glass. Its step scatters from glass to glass by 0.6 to 1.2 V, depending on the layer, so only the mean of many is a prediction. A state's shares are of its weight inside VASP's PAW spheres, and another division would give other shares.", "caution": "Some of these results are doubtful; see the notes after them.", "zero_of_the_shifts": "The blank only adds HfO₂ to HfO₂, which should shift nothing, yet its vacuum step lies 0.26 ± 0.05 V from that of the stack with no layer, for an unknown cause. So the zero of these shifts is unsure by about that much, and those from the blank were mostly more negative than the measured ones.", "threshold_shift_of_all_cells_V": {"mean": -0.564, "standard_error": 0.083, "cells": 127, "mean_from_the_stack_with_no_layer": -0.296}, "r2SCAN": {"vacuum_step_hafnia_less_silica_eV": -0.5, "slab_gap_eV": 4.339, "highest_filled_state_shares": {"O": 0.89, "Si": 0.0, "Hf": 0.09, "Gd": 0.0, "Sm": 0.01}, "lowest_empty_state_shares": {"O": 0.14, "Si": 0.0, "Hf": 0.84, "Gd": 0.0, "Sm": 0.03}, "threshold_shift_V": 0.046, "largest_force_left_eV_per_angstrom": 0.139, "dopants": {"Gd": {"effective_coordination_number": 4.72, "oxygen_bond_angstrom": 2.256, "share_of_its_oxygens_on_Si": 0.8, "share_of_its_oxygens_on_Hf": 0.3}, "Sm": {"effective_coordination_number": 5.16, "oxygen_bond_angstrom": 2.322, "share_of_its_oxygens_on_Si": 0.36, "share_of_its_oxygens_on_Hf": 0.64}}, "Si_O_Si_bridges": 39, "oxygens_on_one_Si": 18, "O_O_bonds": 0}, "structure_from_the_learned_potentials": {"cell_angstrom": [10.5, 10.5, 30.0], "elements": "O O Si Si Si O O O Si O O Si O O Si O Si O Si Si O O O O O Si O Si O O O O Si O Si Si O O Si O O O O Si O O O O O O Si O O Si O O O O O O Si O Si O Si Si O O O Si Si O O O O O O O Hf O O Hf O Hf O Hf Hf O Hf O Hf Hf O O Hf O O O Hf O O O O O O Hf O O Hf O O Hf O O Hf O Hf O Hf O Hf Hf Hf O Hf O Hf O O O Hf O O O O O O O O O Hf O O Hf O O Gd O O Gd Sm Sm Gd O O Gd O Sm Sm O O O O O", "tags": "11100011100110011011101000011110000000100010011110101111001111101011100022111121112122111221121122212221122111211111211112212211121212112211111211111111111111111111", "positions_angstrom": [[3.185, 2.914, 13.463], [1.814, 1.872, 10.922], [0.729, 5.473, 11.175], [5.177, 0.056, 7.221], [10.236, 8.836, 7.607], [8.065, 0.122, 8.92], [4.557, 7.565, 13.619], [3.642, 0.289, 10.597], [9.894, 9.848, 12.885], [1.141, 4.42, 8.0], [4.697, 5.555, 6.04], [8.515, 7.11, 16.17], [5.515, 10.357, 16.198], [2.021, 5.082, 5.636], [1.091, 3.98, 6.434], [7.433, 6.716, 12.132], [4.044, 6.905, 15.042], [6.965, 6.523, 7.184], [9.38, 10.432, 9.883], [4.633, 4.057, 9.651], [1.161, 6.318, 9.842], [5.476, 10.496, 8.784], [8.196, 6.862, 9.594], [4.266, 1.364, 6.822], [8.49, 2.088, 7.191], [3.159, 6.142, 6.166], [2.283, 10.496, 5.85], [5.267, 10.362, 10.412], [1.641, 5.527, 12.468], [9.795, 2.368, 12.184], [2.261, 3.421, 16.141], [9.384, 10.019, 6.811], [2.674, 8.983, 6.364], [4.204, 9.258, 6.942], [2.622, 1.268, 6.834], [8.585, 3.684, 6.847], [8.774, 4.814, 8.028], [2.877, 6.382, 7.753], [2.919, 1.481, 9.748], [6.706, 0.15, 6.615], [2.934, 7.616, 5.482], [1.292, 8.655, 7.196], [2.457, 6.71, 15.07], [8.154, 0.487, 7.342], [1.854, 2.555, 6.256], [0.965, 9.927, 12.677], [3.246, 4.884, 9.77], [0.648, 9.775, 16.262], [5.372, 3.933, 11.081], [9.471, 7.399, 7.414], [7.91, 7.643, 13.377], [7.084, 4.106, 6.257], [8.03, 4.492, 10.656], [0.252, 2.45, 10.899], [9.086, 10.133, 11.447], [4.963, 5.479, 15.145], [10.009, 3.853, 6.001], [5.543, 4.683, 8.404], [0.464, 3.99, 10.535], [9.812, 6.107, 11.683], [8.326, 5.996, 10.966], [6.818, 8.814, 13.481], [5.273, 8.888, 12.913], [2.164, 1.002, 8.394], [3.168, 2.634, 15.083], [2.068, 5.464, 8.817], [7.501, 6.46, 17.265], [4.025, 2.563, 9.313], [5.343, 8.933, 11.237], [8.352, 6.4, 8.046], [6.032, 5.204, 6.93], [10.206, 9.215, 9.187], [9.366, 3.369, 22.873], [1.86, 10.23, 22.254], [3.708, 1.557, 17.718], [6.692, 1.23, 18.301], [4.625, 7.458, 16.499], [4.128, 4.944, 18.353], [3.302, 8.63, 22.703], [5.655, 7.056, 19.018], [7.441, 6.85, 22.028], [1.759, 0.787, 16.989], [9.944, 8.713, 24.518], [5.91, 3.803, 21.801], [1.89, 1.635, 24.179], [3.071, 1.593, 22.516], [9.198, 0.058, 16.258], [4.786, 5.727, 21.525], [6.04, 1.664, 16.491], [4.12, 3.412, 22.669], [8.677, 1.45, 22.669], [9.728, 0.009, 20.076], [10.076, 6.675, 16.443], [6.801, 4.786, 23.414], [6.073, 10.198, 21.477], [1.628, 3.452, 18.803], [9.757, 7.063, 22.632], [7.203, 7.776, 24.444], [5.928, 6.65, 23.493], [4.664, 10.154, 19.987], [9.871, 10.205, 22.378], [1.495, 3.585, 22.38], [1.971, 8.681, 24.333], [6.755, 2.195, 22.446], [4.782, 2.82, 15.352], [0.617, 6.956, 24.093], [1.714, 6.845, 22.394], [2.881, 1.696, 20.531], [7.532, 6.961, 19.972], [2.413, 5.177, 20.698], [1.883, 5.06, 24.402], [2.494, 10.114, 19.959], [1.776, 6.752, 18.861], [7.954, 1.067, 20.562], [5.662, 5.582, 17.133], [10.307, 1.71, 21.134], [8.71, 5.273, 22.634], [9.433, 8.286, 13.287], [0.444, 3.402, 20.41], [7.906, 1.614, 15.838], [0.697, 6.818, 20.555], [3.014, 5.206, 22.694], [0.502, 3.418, 24.074], [3.086, 8.159, 20.712], [8.373, 8.573, 23.039], [9.886, 1.453, 24.361], [3.729, 6.394, 19.766], [7.442, 4.718, 20.62], [9.252, 9.997, 18.23], [7.37, 10.366, 23.037], [3.6, 2.975, 19.002], [9.907, 5.244, 24.414], [0.615, 8.897, 20.159], [5.387, 8.421, 22.256], [7.644, 8.917, 20.702], [9.415, 7.065, 19.413], [3.932, 6.796, 23.754], [4.298, 0.054, 22.941], [0.998, 0.64, 18.992], [2.716, 9.478, 18.034], [7.421, 2.813, 19.188], [5.408, 2.996, 20.011], [6.55, 3.789, 17.528], [0.678, 10.303, 23.967], [2.628, 1.071, 15.139], [8.424, 8.71, 16.121], [9.064, 2.638, 14.239], [9.399, 0.305, 14.107], [7.118, 3.158, 13.331], [0.542, 6.224, 14.179], [0.301, 3.908, 17.007], [4.964, 9.28, 17.838], [5.144, 4.041, 13.35], [8.084, 6.613, 14.649], [6.176, 0.953, 11.096], [2.698, 0.659, 12.883], [9.405, 3.31, 18.939], [0.478, 8.264, 17.815], [7.459, 2.604, 11.279], [0.012, 1.773, 16.527], [10.142, 5.131, 21.058], [10.196, 4.337, 14.933], [10.01, 1.468, 9.812], [4.461, 10.175, 13.341]]}, "structure_after_r2SCAN": {"cell_angstrom": [10.5, 10.5, 30.0], "elements": "O O Si Si Si O O O Si O O Si O O Si O Si O Si Si O O O O O Si O Si O O O O Si O Si Si O O Si O O O O Si O O O O O O Si O O Si O O O O O O Si O Si O Si Si O O O Si Si O O O O O O O Hf O O Hf O Hf O Hf Hf O Hf O Hf Hf O O Hf O O O Hf O O O O O O Hf O O Hf O O Hf O O Hf O Hf O Hf O Hf Hf Hf O Hf O Hf O O O Hf O O O O O O O O O Hf O O Hf O O Gd O O Gd Sm Sm Gd O O Gd O Sm Sm O O O O O", "tags": "11100011100110011011101000011110000000100010011110101111001111101011100022111121112122111221121122212221122111211111211112212211121212112211111211111111111111111111", "positions_angstrom": [[3.11, 3.076, 13.32], [1.811, 1.942, 10.881], [0.7, 5.545, 11.13], [5.177, 0.056, 7.221], [10.236, 8.836, 7.607], [8.065, 0.122, 8.92], [4.511, 7.449, 13.48], [3.57, 0.268, 10.558], [9.735, 9.909, 12.897], [1.141, 4.42, 8.0], [4.697, 5.555, 6.04], [8.354, 7.246, 16.212], [5.478, 10.687, 15.984], [2.021, 5.082, 5.636], [1.091, 3.98, 6.434], [7.376, 6.691, 12.164], [3.936, 7.051, 14.991], [6.965, 6.523, 7.184], [9.383, 10.444, 9.873], [4.622, 4.059, 9.629], [1.142, 6.356, 9.785], [5.476, 10.496, 8.784], [8.149, 6.876, 9.587], [4.266, 1.364, 6.822], [8.49, 2.088, 7.191], [3.159, 6.142, 6.166], [2.283, 10.496, 5.85], [5.182, 10.323, 10.394], [1.642, 5.67, 12.392], [9.863, 2.355, 12.193], [2.139, 3.682, 15.993], [9.384, 10.019, 6.811], [2.674, 8.983, 6.364], [4.204, 9.258, 6.942], [2.622, 1.268, 6.834], [8.585, 3.684, 6.847], [8.774, 4.814, 8.028], [2.877, 6.382, 7.753], [2.91, 1.5, 9.736], [6.706, 0.15, 6.615], [2.934, 7.616, 5.482], [1.292, 8.655, 7.196], [2.337, 6.994, 15.035], [8.154, 0.487, 7.342], [1.854, 2.555, 6.256], [0.817, 9.941, 12.75], [3.227, 4.869, 9.768], [0.486, 10.115, 16.152], [5.373, 3.945, 11.04], [9.471, 7.399, 7.414], [7.737, 7.698, 13.39], [7.084, 4.106, 6.257], [8.034, 4.514, 10.674], [0.25, 2.496, 10.874], [9.008, 10.164, 11.419], [4.755, 5.601, 15.214], [10.009, 3.853, 6.001], [5.543, 4.683, 8.404], [0.418, 4.047, 10.533], [9.792, 6.213, 11.635], [8.287, 6.027, 10.972], [6.664, 8.882, 13.388], [5.126, 8.836, 12.812], [2.164, 1.002, 8.394], [3.036, 2.866, 14.945], [2.068, 5.464, 8.817], [7.335, 6.71, 17.366], [4.03, 2.561, 9.289], [5.225, 8.861, 11.149], [8.352, 6.4, 8.046], [6.032, 5.204, 6.93], [10.206, 9.215, 9.187], [9.134, 3.642, 22.74], [1.628, 10.502, 22.121], [3.511, 1.804, 17.621], [6.413, 1.465, 18.213], [4.575, 7.727, 16.355], [3.925, 5.184, 18.285], [3.07, 8.902, 22.57], [5.398, 7.279, 18.925], [7.216, 7.132, 21.907], [1.563, 1.119, 16.898], [9.712, 8.986, 24.384], [5.673, 4.092, 21.691], [1.658, 1.907, 24.046], [2.839, 1.866, 22.383], [9.044, 0.316, 16.178], [4.547, 5.996, 21.412], [5.957, 1.986, 16.366], [3.888, 3.684, 22.536], [8.445, 1.723, 22.535], [9.604, 0.336, 19.981], [9.885, 6.697, 16.43], [6.569, 5.058, 23.28], [5.831, 10.435, 21.377], [1.466, 3.684, 18.706], [9.524, 7.336, 22.499], [6.971, 8.049, 24.311], [5.696, 6.922, 23.359], [4.42, 10.468, 19.917], [9.639, 10.477, 22.245], [1.263, 3.858, 22.246], [1.739, 8.954, 24.2], [6.55, 2.491, 22.292], [4.648, 3.009, 15.221], [0.385, 7.228, 23.96], [1.482, 7.118, 22.261], [2.684, 1.969, 20.409], [7.29, 7.21, 19.84], [2.186, 5.438, 20.586], [1.651, 5.333, 24.269], [2.314, 10.379, 19.828], [1.558, 6.98, 18.766], [7.809, 1.372, 20.433], [5.477, 5.834, 17.146], [10.156, 1.993, 21.06], [8.478, 5.546, 22.501], [9.262, 8.339, 13.304], [0.254, 3.676, 20.304], [7.821, 1.9, 15.798], [0.452, 7.092, 20.456], [2.782, 5.478, 22.56], [0.27, 3.69, 23.94], [2.876, 8.432, 20.59], [8.141, 8.845, 22.906], [9.654, 1.725, 24.228], [3.487, 6.663, 19.652], [7.21, 5.017, 20.507], [9.042, 10.391, 18.145], [7.138, 10.639, 22.904], [3.418, 3.218, 18.902], [9.675, 5.516, 24.281], [0.413, 9.181, 20.037], [5.155, 8.694, 22.122], [7.306, 9.17, 20.54], [9.191, 7.364, 19.364], [3.7, 7.069, 23.621], [4.066, 0.326, 22.808], [0.815, 0.934, 18.882], [2.534, 9.773, 17.92], [7.215, 3.017, 19.132], [5.221, 3.262, 19.903], [6.37, 4.034, 17.445], [0.446, 10.575, 23.834], [2.481, 1.309, 15.061], [8.475, 8.845, 16.186], [9.078, 2.848, 14.205], [9.159, 0.388, 14.051], [7.053, 3.298, 13.313], [0.474, 6.525, 14.0], [0.162, 4.346, 16.912], [4.864, 9.664, 17.716], [5.097, 4.278, 13.289], [7.778, 6.773, 14.739], [6.051, 0.877, 11.174], [2.572, 0.709, 12.879], [9.2, 3.548, 18.89], [0.246, 8.528, 17.689], [7.423, 2.542, 11.282], [-0.154, 2.084, 16.329], [9.935, 5.398, 20.949], [10.135, 4.643, 14.714], [10.016, 1.48, 9.805], [4.23, 10.038, 13.3]]}, "notes_on_the_results": {"known_limit": "Where our DFT code holds a lanthanide's 4f shell in the core, it uses pslibrary's PAW files with an added f projector. That projector was set by agreement with VASP, so a repeat in VASP isn't wholly independent. "}, "run_times": ["melt and quench of 2 cells with the learned potential PET-MAD, 64 runs (164 atoms): 3,923 to 6,856 s each on 4 vCPUs (AMD EPYC).", "r²SCAN relaxation in VASP, 127 runs (164 atoms): 1,276 to 7,498 s each on 16 vCPUs (AMD EPYC, Intel Xeon).", "HSE06 single point in VASP, 4 runs (164 atoms): 1,474 to 2,266 s each on 16 vCPUs (AMD EPYC)."]}